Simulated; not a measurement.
{"formula": "In3AsSe2S", "space_group": "Pmn2_1", "property": "band gap", "method": {"name": "HSE06, without phonons or spin–orbit coupling, but for the values that name the coupling", "program": "dft", "known_error": "In our tests on 150 semiconductors to which it gave 1 to 4 eV, HSE06 missed the measured gap by 0.3 eV on average, and was up to about 1 eV too narrow in ionic ones."}, "notes": ["Coordinates of k are in the reciprocal axes of the conventional cell."], "values": {"band_gap_eV": 1.0, "gap_type": "direct", "valence_top_at": "Γ", "conduction_bottom_at": "Γ", "least_direct_gap_eV": 1.0, "band_gap_with_spin_orbit_eV": 1.01}, "structure": {"cell": {"a": 4.116, "b": 16.499, "c": 5.856}, "sites": [["In", "2a", 0, 0.0679, 0], ["In", "2a", 0, 0.5658, 0.0231], ["In", "2a", 0, 0.8007, 0.0222], ["As", "2a", 0, 0.9323, 0.7688], ["Se", "2a", 0, 0.4264, 0.8072], ["Se", "2a", 0, 0.6832, 0.7476], ["S", "2a", 0, 0.1975, 0.7792]], "relaxed_in": "r²SCAN+rVV10", "starting_structure": "a calculated one, made by putting other elements into a structure from the Materials Project or the Crystallography Open Database and relaxing it with the learned potential PET-OMat"}, "ground_state": {"method": "r²SCAN+rVV10", "program": "dft", "energy_above_hull_meV_per_atom": 36, "band_gap_eV": 0.5, "magnetic_order": "none"}, "notes_on_the_results": {"notes": ["The valence bands are as high at the zone-boundary point k = (0, 0.5, 0), to within 0.01 eV.", "The gap with spin–orbit coupling is HSE06's, plus the 0.01 eV that the coupling adds to the gap in r²SCAN on this structure."]}, "run_times": {"this_property": ["HSE06 single point with band energies (14 atoms, 50 k-points, bands at 3 k-points): 38 s on 32 vCPUs (AMD EPYC).", "r²SCAN single point, 2 runs (14 atoms): 17 s (24 k-points) and 71 s (112 k-points) on 4 vCPUs (AMD EPYC).", "r²SCAN single point with band energies (14 atoms, 72 k-points, bands at 82 k-points): 25 s on 16 vCPUs (AMD EPYC).", "r²SCAN single point with band energies (14 atoms, 72 k-points, bands at 8 k-points): 37 s on 4 vCPUs (AMD EPYC).", "r²SCAN+SOC single point with band energies (14 atoms, 40 k-points, with a search for the band edges over many further k-points): 4.0 min on 16 vCPUs (AMD EPYC).", "Together these used 1.7 vCPU-hours.", "Of these, the runs added for a study of the band edges with spin–orbit coupling (methods run: r²SCAN, r²SCAN+SOC) used 80 vCPU-minutes.", "A calculation may also rest on runs that weren't added for it."]}}